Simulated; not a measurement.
{"formula": "Cs2TlNiOF5", "space_group": "I4mm", "property": "orbital make-up of the electronic states", "method": {"name": "r²SCAN+U (U = 2.4 eV on Ni), with Löwdin's projections of the states", "program": "our DFT code", "known_error": "In our tests on eleven compounds of Cr to Ni, VASP's U, which acts on other orbitals than our DFT code's, gave the d states 1 to 9 points more of the valence edge, in one made the lowest empty state another band's, and moved the d states' centre up by up to 0.4 eV and the anion's p down by up to 0.6 in the five where those were compared, while another choice of orbitals often changes a share by 10 to 60% of itself."}, "notes": ["Our DFT code projects the states on free atoms' orbitals, made orthogonal by Löwdin's method, and our own script averages over energy, so counts and shares are approximate.", "A shell's centre is the mean energy of the middle 80% of its filled states, over all its element's atoms, and its marks are the means around their 10% and 90% points. Its count includes its share of the bonds, so a formally empty shell has one too.", "What a shell has below the lowest energy that is counted, as in the 2s bands of N, O and F, is left out, so its count can be short.", "Energies are from the valence-band top, and states are counted down to −12 eV, or −17 for Cs 5p and Tl 6s. A shell may have gaps between its marks, so its centre is a mean and needn't be a level. Weight in a distant band can pull a mark far out, and the centre too.", "The U lowers the filled states of the shell that it acts on and raises the empty ones, so these figures depend on its size.", "The shares of the highest filled and the lowest empty state are means over any states that are degenerate with them. Those within 0.3 eV can differ, since a flatter band nearby can outweigh that state.", "The rest of the states lies in shells that aren't named, such as most elements' outer s, or in no orbital, as between the atoms. Most metals' empty p shells aren't projected on, so their neighbours' counts and shares take in part of that weight.", "The empty d shell of Cs isn't projected on, so the other atoms' shares take in part of that weight.", "These states are calculated without spin–orbit coupling, which would split Cs 5p and Tl 6p.", "The remaining notes are on the crystal's structure and ground state.", "In our tests on five chlorides and bromides, the gap in r²SCAN with a U was up to 1.5 eV too narrow. We have tested no fluoride, whose gap may be several eV too narrow.", "r²SCAN+U can choose the wrong magnetic order, or give one to a crystal that really has none."], "structure": {"cell": {"a": 6.222, "c": 8.889}, "sites": [["Cs", "4b", 0, 0.5, 0], ["Tl", "2a", 0, 0, 0.2283], ["Ni", "2a", 0, 0, 0.7828], ["O", "2a", 0, 0, 0.0066], ["F", "2a", 0, 0, 0.4596], ["F", "8c", 0.2263, 0.2263, 0.7533]], "relaxed_in": "r²SCAN+U (U = 2.4 eV on Ni)", "starting_structure": "a calculated one from the Alexandria database"}, "values": {"filled_shells": {"Cs 5p": {"electrons_per_atom": 5.9, "centre_eV": -6.17, "lower_mark_eV": -6.6, "upper_mark_eV": -4.4}, "Tl 6s": {"electrons_per_atom": 0.8, "centre_eV": -5.68, "lower_mark_eV": -6.7, "upper_mark_eV": -2.0}, "Tl 6p": {"electrons_per_atom": 0.6, "centre_eV": -4.41, "lower_mark_eV": -6.5, "upper_mark_eV": -0.8}, "Ni 3d": {"electrons_per_atom": 8.1, "centre_eV": -2.91, "lower_mark_eV": -5.3, "upper_mark_eV": -1.2}, "O 2p": {"electrons_per_atom": 5.1, "centre_eV": -1.15, "lower_mark_eV": -5.0, "upper_mark_eV": -0.1}, "F 2p": {"electrons_per_atom": 5.7, "centre_eV": -3.31, "lower_mark_eV": -5.5, "upper_mark_eV": -2.1}}, "shares_within_0.3_eV_of_the_valence_band_top_percent": {"O 2p": 80, "Ni 3d": 9, "F 2p": 3, "Tl 6p": 2, "the rest": 6}, "shares_within_0.3_eV_of_the_conduction_band_bottom_percent": {"Tl 6s": 32, "Ni 3d": 14, "F 2p": 11, "O 2p": 9, "Tl 6p": 1, "the rest": 32}, "shares_of_the_highest_filled_state_percent": {"O 2p": 81, "Ni 3d": 9, "F 2p": 3, "Tl 6p": 1, "the rest": 6}, "shares_of_the_lowest_empty_state_percent": {"Tl 6s": 30, "Ni 3d": 12, "O 2p": 9, "F 2p": 9, "Tl 6p": 1, "the rest": 39}}, "ground_state": {"method": "r²SCAN+U", "program": "our DFT code", "energy_above_hull_meV_per_atom": 108, "magnetic_order": "antiferromagnetic"}, "notes_on_the_results": {"notes": ["The highest energy at which Cs 5p holds most of the states is −5.73 eV, with no empty range between that and the next filled states."]}, "run_times": {"this_property": ["Our DFT code, r²SCAN+U single point with density of states (20 atoms, 48 k-points, 567-point k-mesh for the density of states, spin-polarised): 49 s on 16 vCPUs (Intel Xeon)."]}}